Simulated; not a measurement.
{"formula": "CsTlMgBr4", "space_group": "P2_1/m", "property": "relaxed structure and formation energy", "method": {"name": "r²SCAN+rVV10", "program": "our DFT code"}, "notes": ["The values with spin–orbit coupling rest on a further run, with no atom moved. All the others leave it out. In our tests on six compounds, our DFT code and VASP differed by 0.01 eV per atom on average in the coupling's effect on the formation energy.", "The hull is built from a list of measured and predicted phases of these elements, in the same method. Most of those were relaxed by a learned potential and then loosely by DFT, which in a few left the potential's cell as it was.", "Without spin–orbit coupling, which lowers free atoms of Tl, Pb, Bi and Po, the cohesive energy is too high.", "A label such as Br1 counts that element's sites, in the structure's order.", "The formation energy is relative to bcc Cs, hcp Tl, hcp Mg and solid Br₂.", "Our list of phases has no other structure of this formula, so none was compared.", "Without spin–orbit coupling, the gap in r²SCAN+rVV10 of a halide of Tl or Pb is typically about 10% too narrow.", "With spin–orbit coupling a gap in r²SCAN+rVV10 is usually too narrow, so it needn't be nearer the real one than the gap without."], "caution": "Some of these results are doubtful; see the notes after them.", "structure": {"cell": {"a": 6.758, "b": 7.545, "c": 10.448, "beta": 112.83}, "sites": [["Cs", "2e", 0.1706, 0.25, 0.4089], ["Tl", "2e", 0.319, 0.25, 0.9771], ["Mg", "2e", 0.6826, 0.25, 0.7917], ["Br", "2e", 0.9065, 0.25, 0.6544], ["Br", "2e", 0.8852, 0.25, 0.0476], ["Br", "4f", 0.5539, 0.0132, 0.2671]], "relaxed_in": "r²SCAN+rVV10", "before_relaxation": {"source": "a calculated one from the Alexandria database", "space_group": "P2_1/m", "cell": {"a": 7.746, "b": 7.837, "c": 9.917, "beta": 108.53}, "sites": [["Cs", "2e", 0.2247, 0.25, 0.4343], ["Tl", "2e", 0.2817, 0.25, 0.9551], ["Mg", "2e", 0.7257, 0.25, 0.814], ["Br", "2e", 0.9142, 0.25, 0.6491], ["Br", "2e", 0.9218, 0.25, 0.0682], ["Br", "4f", 0.4892, 0.0001, 0.2402]]}}, "values": {"formation_energy_eV_per_atom": -1.586, "energy_above_hull_meV_per_atom": 49, "cohesive_energy_eV_per_atom": 3.14, "band_gap_eV": 3.95, "gap_is_direct": false, "least_direct_gap_eV": 4.0, "density_g_per_cm3": 4.61, "volume_Å3_per_atom": 35.07, "magnetic_order": "none", "formation_energy_with_spin_orbit_eV_per_atom": -1.558, "band_gap_with_spin_orbit_eV": 3.57, "least_direct_gap_with_spin_orbit_eV": 3.61, "dimensions_of_bonding": 3, "is_polar": false, "nearest_neighbours_Å": {"Mg–Br": 2.46, "Tl–Br": 3.29, "Cs–Br": 3.51}, "neighbours": {"Cs": "10 Br at 3.51 to 4.24 Å and 1 Mg at 4.15 Å [1 more Br at 4.63 Å]", "Tl": "7 Br at 3.29 to 3.61 Å [2 more Br at 3.99 Å]", "Mg": "4 Br (1 at 2.46, 2 at 2.47 and 1 at 2.49 Å) [MgBr₄ tetrahedron, angles 107 to 115°]", "Br1": "1 Mg at 2.46 Å, 1 Tl at 3.44 Å and 3 Cs (1 at 3.65 and 2 at 3.83 Å)", "Br2": "1 Mg at 2.49 Å, 2 Tl at 3.29 and 3.61 Å and 1 Cs at 3.51 Å", "Br3": "1 Mg at 2.47 Å, 2 Tl at 3.34 and 3.59 Å and 3 Cs (1 at 3.74, 1 at 3.88 and 1 at 4.24 Å)"}, "shortest_distances_of_other_pairs_Å": {"Tl–Mg": 3.67}, "lowest_mixture_of_other_formulas": [{"formula": "CsMgBr3", "space_group": "P6_3/mmc", "share_of_atoms": 0.714, "formation_energy_eV_per_atom": -1.908, "structure_is_from": "the Materials Project"}, {"formula": "TlBr", "space_group": "Pm-3m", "share_of_atoms": 0.286, "formation_energy_eV_per_atom": -0.954, "structure_is_from": "the Materials Project"}], "energy_above_that_mixture_meV_per_atom": 49}, "notes_on_the_results": {"notes": ["DFT reaches this structure both by itself and after a learned potential has taken the relaxation's first steps. No distortion of lower symmetry was looked for, except any that an order of spins or orbitals brings, so the crystal may be unstable against one.", "The crystal's relaxation moved far from the starting structure.", "Through its 7 Br, Tl shares a face with 1 Mg, edges with 2 Tl and 1 Mg, and corners with 2 Tl and 2 Mg. Through its 4 Br, Mg shares a face with 1 Tl, an edge with 1 Tl, and corners with 2 Tl. That count leaves out Cs.", "No moments survive from a start with parallel spins.", "The band gap is indirect, from the zone-boundary point k = (0.5, 0, 0) to a point near k = (0.5, 0.32, 0). At their nearest, the two edges' k-points lie 0.26 Å⁻¹ apart. The least direct gap lies at a point near k = (0.5, 0.27, 0). Here k is in the reciprocal axes of the conventional cell."], "on_the_method": {"known_error": "On compounds with a large volume per atom in our tests, it missed measured formation enthalpies by 0.06 eV per atom and volumes by 1.7% on average. Its competing phases and elements may have used any of our builds. Put on one zero, their energies agreed within 0.13 meV per atom in nine of ten, but about one magnetic run in fifty ended in another state."}}, "run_times": {"relaxation_and_ground_state": ["The learned potential PET-MAD, first guess at the structure, which DFT may not use (14 atoms): 13 s on 4 vCPUs (AMD EPYC).", "Our DFT code, r²SCAN+rVV10 single point, 2 runs (14 atoms, spin-polarised): 5 s (24 k-points) and 9 s (3×3×3 k-mesh) on 16 vCPUs.", "Our DFT code, r²SCAN+rVV10 single point (14 atoms, 12 k-points): 11 s on 4 vCPUs (Intel Xeon).", "Our DFT code, r²SCAN+rVV10 relaxation, 5 runs (14 atoms): from 5 s (12 k-points, 3 steps) to 16 s (24 k-points, 8 steps) on 16 vCPUs (Intel Xeon), summing to 49 s.", "Our DFT code, r²SCAN+rVV10 single point with band energies, 2 runs (14 atoms, 24 k-points): 18 s (bands at 76 k-points) and 18 s (bands at 60 k-points) on 16 vCPUs (Intel Xeon).", "Our DFT code, r²SCAN+rVV10+SOC single point with band energies, 2 runs (14 atoms, 12 k-points): 9 s (with a search for the band edges over many further k-points) and 19 s (bands at 16 k-points) on 16 vCPUs.", "Together these used 35 vCPU-minutes."]}}